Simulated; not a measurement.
{"formula": "NaLi2AsO4", "space_group": "Pmn2_1", "property": "infrared spectrum", "method": {"name": "r²SCAN, from the harmonic vibrations at Γ and the Born charges", "program": "dft", "known_error": "In our tests of r²SCAN on 200 measured infrared and Raman lines of 41 crystals, half of the frequencies were within 1.6% and nine in ten within 7%, soft ones worst, but no intensity was compared with a measurement."}, "notes": ["By symmetry, the optical modes are 10A2, seen in Raman spectra alone; and 13A1 + 9B1 + 13B2, seen in both Raman and infrared spectra.", "Only a few kinds of bond are examined in naming a mode's motion, so it may also stretch others.", "The lines are at their harmonic, transverse frequencies. Stability away from Γ wasn't calculated. Intensities are areas, averaged over directions and for a mole of the formula as it's written. A relative one has the largest as 100, and is null where symmetry forbids the line. Brackets give the direction of the field that is absorbed. Only the main shares of the kinetic energy are given.", "The remaining notes are on the crystal's structure and ground state.", "The gap in r²SCAN is typically 20 to 30% too narrow, by our tests."], "caution": "Some of these results are doubtful; see the notes after them.", "structure": {"cell": {"a": 6.999, "b": 5.174, "c": 5.025}, "sites": [["Na", "2a", 0, 0.2149, 0], ["Li", "4b", 0.2497, 0.3209, 0.4847], ["As", "2a", 0, 0.8105, 0.4751], ["O", "2a", 0, 0.1332, 0.5384], ["O", "2a", 0, 0.7691, 0.1399], ["O", "4b", 0.1977, 0.6722, 0.6044]], "relaxed_in": "r²SCAN", "starting_structure": "a calculated one from the Materials Project"}, "values": {"infrared_active_lines": 35, "strongest_line_cm-1": 823, "its_intensity_km_per_mol": 466, "total_intensity_km_per_mol": 3320, "highest_polar_longitudinal_frequency_cm-1": 898, "lines": [{"frequency_cm-1": 116, "symmetry": "A2", "relative_intensity": null, "raman_active": true, "kinetic_energy": "O 41%, As 31%, Na 28%"}, {"frequency_cm-1": 126, "symmetry": "A1 (∥ c)", "relative_intensity": 0, "raman_active": true, "kinetic_energy": "Na 52%, O 23%, As 20%"}, {"frequency_cm-1": 140, "symmetry": "B2 (∥ b)", "relative_intensity": 0, "raman_active": true, "kinetic_energy": "As 51%, O 27%, Na 21%", "motion": "shifts AsO₄ groups"}, {"frequency_cm-1": 142, "symmetry": "A1 (∥ c)", "relative_intensity": 0, "raman_active": true, "kinetic_energy": "As 42%, Na 35%, O 23%", "motion": "shifts AsO₄ groups"}, {"frequency_cm-1": 160, "symmetry": "B2 (∥ b)", "relative_intensity": 10, "raman_active": true, "kinetic_energy": "Na 70%"}, {"frequency_cm-1": 171, "symmetry": "B2 (∥ b)", "relative_intensity": 8, "raman_active": true, "kinetic_energy": "Na 82%"}, {"frequency_cm-1": 192, "symmetry": "A2", "relative_intensity": null, "raman_active": true, "kinetic_energy": "O 82%, Li 16%", "motion": "turns AsO₄ groups"}, {"frequency_cm-1": 194, "symmetry": "A1 (∥ c)", "relative_intensity": 16, "raman_active": true, "kinetic_energy": "Na 86%"}, {"frequency_cm-1": 200, "symmetry": "A2", "relative_intensity": null, "raman_active": true, "kinetic_energy": "O 54%, As 35%"}, {"frequency_cm-1": 207, "symmetry": "B1 (∥ a)", "relative_intensity": 2, "raman_active": true, "kinetic_energy": "O 66%, Na 25%", "motion": "turns AsO₄ groups"}, {"frequency_cm-1": 214, "symmetry": "B2 (∥ b)", "relative_intensity": 0, "raman_active": true, "kinetic_energy": "O 91%", "motion": "turns AsO₄ groups"}, {"frequency_cm-1": 215, "symmetry": "A1 (∥ c)", "relative_intensity": 0, "raman_active": true, "kinetic_energy": "O 87%", "motion": "turns AsO₄ groups"}, {"frequency_cm-1": 287, "symmetry": "B1 (∥ a)", "relative_intensity": 1, "raman_active": true, "kinetic_energy": "O 75%", "motion": "turns AsO₄ groups"}, {"frequency_cm-1": 307, "symmetry": "B1 (∥ a)", "relative_intensity": 11, "raman_active": true, "kinetic_energy": "Na 47%, O 40%"}, {"frequency_cm-1": 311, "symmetry": "A2", "relative_intensity": null, "raman_active": true, "kinetic_energy": "O 44%, Na 30%, Li 27%"}, {"frequency_cm-1": 325, "symmetry": "A2", "relative_intensity": null, "raman_active": true, "kinetic_energy": "O 49%, Na 30%, Li 20%"}, {"frequency_cm-1": 345, "symmetry": "A1 (∥ c)", "relative_intensity": 5, "raman_active": true, "kinetic_energy": "O 95%", "motion": "bends AsO₄ groups"}, {"frequency_cm-1": 348, "symmetry": "B1 (∥ a)", "relative_intensity": 3, "raman_active": true, "kinetic_energy": "O 70%, Li 23%", "motion": "bends AsO₄ groups"}, {"frequency_cm-1": 356, "symmetry": "B2 (∥ b)", "relative_intensity": 3, "raman_active": true, "kinetic_energy": "O 86%", "motion": "bends AsO₄ groups"}, {"frequency_cm-1": 367, "symmetry": "A1 (∥ c)", "relative_intensity": 3, "raman_active": true, "kinetic_energy": "Li 57%, O 26%, As 17%"}, {"frequency_cm-1": 379, "symmetry": "B1 (∥ a)", "relative_intensity": 0, "raman_active": true, "kinetic_energy": "O 44%, Li 41%"}, {"frequency_cm-1": 390, "symmetry": "A2", "relative_intensity": null, "raman_active": true, "kinetic_energy": "Li 82%, O 16%"}, {"frequency_cm-1": 392, "symmetry": "A1 (∥ c)", "relative_intensity": 34, "raman_active": true, "kinetic_energy": "O 64%, Li 21%", "motion": "bends AsO₄ groups"}, {"frequency_cm-1": 396, "symmetry": "B2 (∥ b)", "relative_intensity": 24, "raman_active": true, "kinetic_energy": "O 66%, As 22%", "motion": "bends AsO₄ groups"}, {"frequency_cm-1": 412, "symmetry": "B2 (∥ b)", "relative_intensity": 1, "raman_active": true, "kinetic_energy": "O 58%, Li 28%", "motion": "bends AsO₄ groups"}, {"frequency_cm-1": 424, "symmetry": "B1 (∥ a)", "relative_intensity": 35, "raman_active": true, "kinetic_energy": "Li 81%, O 19%"}, {"frequency_cm-1": 431, "symmetry": "A1 (∥ c)", "relative_intensity": 13, "raman_active": true, "kinetic_energy": "Li 95%"}, {"frequency_cm-1": 433, "symmetry": "A2", "relative_intensity": null, "raman_active": true, "kinetic_energy": "Li 62%, O 35%"}, {"frequency_cm-1": 440, "symmetry": "B2 (∥ b)", "relative_intensity": 89, "raman_active": true, "kinetic_energy": "Li 78%, O 21%"}, {"frequency_cm-1": 457, "symmetry": "A2", "relative_intensity": null, "raman_active": true, "kinetic_energy": "Li 67%, O 32%"}, {"frequency_cm-1": 458, "symmetry": "B1 (∥ a)", "relative_intensity": 24, "raman_active": true, "kinetic_energy": "Li 69%, O 30%"}, {"frequency_cm-1": 466, "symmetry": "A1 (∥ c)", "relative_intensity": 74, "raman_active": true, "kinetic_energy": "O 51%, Li 43%"}, {"frequency_cm-1": 471, "symmetry": "B1 (∥ a)", "relative_intensity": 58, "raman_active": true, "kinetic_energy": "Li 56%, O 39%"}, {"frequency_cm-1": 476, "symmetry": "A1 (∥ c)", "relative_intensity": 0, "raman_active": true, "kinetic_energy": "Li 65%, O 23%"}, {"frequency_cm-1": 479, "symmetry": "B2 (∥ b)", "relative_intensity": 0, "raman_active": true, "kinetic_energy": "Li 91%"}, {"frequency_cm-1": 492, "symmetry": "A2", "relative_intensity": null, "raman_active": true, "kinetic_energy": "O 69%, Li 23%", "motion": "bends AsO₄ groups"}, {"frequency_cm-1": 499, "symmetry": "B2 (∥ b)", "relative_intensity": 13, "raman_active": true, "kinetic_energy": "Li 63%, O 26%"}, {"frequency_cm-1": 791, "symmetry": "A1 (∥ c)", "relative_intensity": 3, "raman_active": true, "kinetic_energy": "O 87%", "motion": "stretches As–O"}, {"frequency_cm-1": 793, "symmetry": "A1 (∥ c)", "relative_intensity": 76, "raman_active": true, "kinetic_energy": "O 82%, As 18%", "motion": "stretches As–O antisymmetrically"}, {"frequency_cm-1": 799, "symmetry": "B2 (∥ b)", "relative_intensity": 36, "raman_active": true, "kinetic_energy": "O 90%", "motion": "stretches As–O"}, {"frequency_cm-1": 802, "symmetry": "B2 (∥ b)", "relative_intensity": 21, "raman_active": true, "kinetic_energy": "O 81%, As 18%", "motion": "stretches As–O antisymmetrically"}, {"frequency_cm-1": 823, "symmetry": "B1 (∥ a)", "relative_intensity": 100, "raman_active": true, "kinetic_energy": "O 81%, As 19%", "motion": "stretches As–O antisymmetrically"}, {"frequency_cm-1": 827, "symmetry": "A1 (∥ c)", "relative_intensity": 17, "raman_active": true, "kinetic_energy": "O 93%", "motion": "stretches As–O"}, {"frequency_cm-1": 849, "symmetry": "B2 (∥ b)", "relative_intensity": 28, "raman_active": true, "kinetic_energy": "O 87%", "motion": "stretches As–O"}, {"frequency_cm-1": 855, "symmetry": "A2", "relative_intensity": null, "raman_active": true, "kinetic_energy": "O 79%, As 21%", "motion": "stretches As–O antisymmetrically"}]}, "ground_state": {"method": "r²SCAN", "program": "dft", "energy_above_hull_meV_per_atom": 0, "magnetic_order": "none"}, "notes_on_the_results": {"notes": ["The second strongest line, at 440 cm⁻¹, is 89% as strong as the strongest, so a small error could make them change places.", "The Born charges, as means over directions and each element's atoms, are 1.08 for Na, 1.03 for Li, 3.08 for As and −1.56 for O. A line's dipole needn't follow from the mean Born charges, since their principal values run from −2.12 to −1.20 for O."]}, "run_times": {"this_property": ["r²SCAN DFPT Γ-point phonons, permittivity and Born charges with their ground state (16 atoms, 72 k-points, further k-points of its own for the field's response): 30 s on 16 vCPUs (AMD EPYC)."]}}